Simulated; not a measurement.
{"material": "amorphous Si₇₄N₁₇H₉ at 2.413 g/cm³", "family": "covalent amorphous films", "design": {"base": "Si", "second": "H", "second_percent": 9, "third": "N", "third_percent": 17, "fourth": null, "fourth_percent": 0, "packing": 99}, "nominal_atomic_percent": {"H": 9.0, "N": 17.0, "Si": 74.0}, "method": "One cell of this glass, which learned potentials quenched from the melt and DFT then relaxed. One cell's values scatter about the glass's. Springs hindered gas molecules from forming while it was hot, and where there is Si they also hinder any O from bonding to C or H. The density is an input. So fast a quench leaves far more dangling bonds than a real film has, and the composition may really crystallise or unmix. VASP then calculated the cells in r²SCAN+rVV10 at one k-point, without spin. A cell counts as relaxed if no force is over 0.15 eV/Å. A learned potential proposes how the ions follow a strain or a field, and directions in which it slides are pinned. That can leave one cell's modulus a fifth too high. The moduli are Voigt's averages, an upper bound. Neighbours are counted within 0.4 Å of the sum of their covalent radii but not across four-membered rings, and their means are over the atoms other than hydrogen. The mean bond length averages each kind of bond's median, and leaves out bonds to hydrogen. The formation energy is from the elements' crystals and molecules, whose runs had their own cutoff and k-meshes, with no correction. The electrons' responses are plain r²SCAN's. The spectrum is of independent electrons on a finer mesh, with the empty bands raised by HSE06's shift. The index is at 633 nm, from ε∞ in a finite field, with that spectrum's dispersion. A defect's absorption can pull a cell's index below √ε∞.", "check_against_measurements": {"summary": "Against measurements on deposited films, at their measured densities, this method's mean error, and its root-mean-square error in a change, were: Young's modulus 15% high and 31% (9 cases, and 4 with no value); index 31% high and 76% (10 cases, and 7 with no value); dielectric constant κ 4% low and 23% (13 cases, and 1 with no value). Over amorphous materials of all sorts, they were 1% high and 2% for 50 bond lengths, and 1% high and 13% for 53 coordination numbers. The index did no better than predicting no change. No formation energy or thermal conductivity was compared.", "properties": {"Young's modulus": {"bar": "missed, with an error in a change of 31%, against a bar of 22% and 143% for predicting no change", "least_change_taken_as_resolved": "37%"}, "dielectric constant κ": {"bar": "missed, with an error in a change of 23%, against a bar of 15% and 40% for predicting no change", "least_change_taken_as_resolved": "27%"}, "mean bond length": {"bar": "missed, with an error in a change of 2.7% among films, against a bar of 2% and 22% for predicting no change", "least_change_taken_as_resolved": "4%"}, "mean coordination number": {"bar": "missed, with an error in a change of 13% (15% among films), against a bar of 10% and 69% for predicting no change", "least_change_taken_as_resolved": "17%"}}, "failed": {"refractive index": "an error in a change of 76%, against a bar of 3.5% and 18% for predicting no change"}}, "atoms_in_the_cell": {"H": 10, "N": 18, "Si": 79}, "density_g_per_cm3": 2.413, "youngs_modulus_gpa": 123.261, "mean_coordination": 3.814, "mean_bond_length_angstrom": 2.18, "formation_energy_ev_per_atom": -0.091, "pressure_gpa": -0.283, "bulk_modulus_gpa": 81.87, "shear_modulus_gpa": 49.341, "hse06_gap_between_levels_at_gamma_ev": 0.599, "failures": ["It gave no response to a field. Its ε∞ was very uneven or far too large, as a level in the gap can make it, and is left out."], "structure_from_the_learned_potential": {"cubic_cell_side_angstrom": 11.952, "positions_angstrom": {"H": [[1.804, 10.776, 2.021], [8.819, 2.914, 8.553], [10.708, 8.42, 11.62], [8.044, 10.282, 4.654], [8.235, 0.593, 5.105], [7.285, 3.852, 3.251], [6.025, 11.579, 4.207], [3.627, 10.2, 3.509], [5.304, 6.13, 2.544], [2.965, 0.023, 1.936]], "N": [[8.679, 6.0, 2.706], [5.549, 3.138, 0.053], [3.581, 2.491, 2.063], [8.916, 3.682, 1.25], [3.619, 10.162, 10.803], [7.564, 1.212, 11.667], [10.302, 10.332, 1.823], [6.129, 11.209, 10.183], [9.06, 0.993, 2.201], [7.488, 10.875, 1.44], [6.113, 1.286, 2.113], [9.744, 6.077, 0.016], [11.039, 7.375, 2.188], [4.328, 0.702, 11.857], [0.188, 6.768, 10.396], [7.94, 4.114, 10.837], [9.055, 10.793, 11.211], [8.561, 8.341, 1.045]], "Si": [[0.034, 1.815, 1.677], [7.761, 11.828, 10.522], [8.535, 1.334, 6.362], [2.11, 0.296, 6.728], [10.51, 7.188, 10.827], [0.776, 6.48, 5.238], [4.927, 11.064, 11.457], [9.879, 7.895, 5.232], [2.411, 11.017, 9.864], [8.99, 7.893, 9.059], [4.79, 9.538, 7.384], [5.973, 9.969, 1.299], [1.174, 8.171, 10.018], [7.486, 5.308, 5.981], [10.604, 11.194, 10.44], [11.091, 6.938, 6.958], [4.208, 1.171, 7.359], [1.915, 4.615, 6.026], [1.283, 2.23, 11.718], [7.908, 9.094, 5.547], [7.737, 4.672, 2.095], [4.959, 7.932, 9.096], [4.614, 9.171, 3.075], [5.562, 8.479, 5.297], [5.282, 6.142, 5.775], [10.964, 10.64, 8.137], [6.993, 7.529, 10.17], [2.997, 3.981, 2.819], [0.424, 8.757, 7.886], [10.471, 11.932, 2.524], [7.568, 0.65, 1.411], [3.621, 2.732, 8.986], [4.661, 4.619, 11.654], [5.398, 0.877, 3.69], [8.837, 9.807, 7.626], [1.416, 0.827, 4.567], [4.202, 6.13, 7.882], [3.464, 8.426, 10.84], [7.429, 5.272, 9.656], [11.02, 3.677, 10.124], [3.952, 4.318, 4.917], [11.583, 9.501, 4.672], [3.275, 8.058, 1.297], [2.303, 5.956, 1.714], [11.46, 9.076, 2.401], [9.411, 4.391, 11.695], [9.506, 6.96, 1.523], [3.173, 1.0, 3.007], [8.854, 5.849, 7.803], [6.926, 2.702, 11.028], [9.208, 5.791, 4.356], [11.226, 11.821, 4.715], [0.616, 10.159, 11.116], [2.519, 10.103, 7.481], [10.681, 2.211, 6.448], [1.558, 8.661, 5.694], [0.502, 3.758, 2.947], [5.192, 4.751, 9.371], [9.95, 3.795, 8.098], [2.245, 4.499, 11.824], [4.882, 1.91, 1.033], [0.859, 5.189, 10.099], [7.988, 11.911, 8.176], [0.272, 6.205, 2.863], [8.896, 10.035, 0.866], [0.088, 0.777, 7.859], [2.342, 4.712, 8.293], [9.837, 2.565, 2.165], [7.013, 3.076, 6.64], [11.653, 1.443, 10.114], [6.897, 7.977, 0.501], [5.729, 11.47, 8.434], [5.145, 2.36, 5.501], [0.599, 2.934, 5.172], [1.436, 9.558, 1.278], [6.092, 2.641, 8.795], [5.964, 5.93, 1.214], [10.25, 3.56, 4.351], [3.062, 1.167, 10.741]]}}, "structure_relaxed_by_dft": {"cubic_cell_side_angstrom": 11.952, "positions_angstrom": {"H": [[1.836, 10.804, 1.901], [8.726, 2.956, 8.618], [10.721, 8.435, 11.619], [8.071, 10.299, 4.575], [8.286, 0.626, 5.085], [7.19, 3.885, 3.226], [6.005, 11.56, 4.166], [3.613, 10.227, 3.522], [5.244, 6.15, 2.468], [2.911, 0.033, 1.918]], "N": [[8.65, 6.018, 2.697], [5.539, 3.166, 0.034], [3.564, 2.507, 2.048], [8.87, 3.702, 1.247], [3.631, 10.137, 10.81], [7.564, 1.247, 11.637], [10.316, 10.347, 1.848], [6.128, 11.198, 10.185], [9.061, 1.009, 2.168], [7.489, 10.902, 1.418], [6.091, 1.292, 2.091], [9.744, 6.094, 0.03], [11.034, 7.392, 2.217], [4.331, 0.696, 11.839], [0.167, 6.72, 10.402], [7.934, 4.181, 10.828], [9.072, 10.831, 11.222], [8.569, 8.373, 1.07]], "Si": [[0.022, 1.889, 1.703], [7.759, 11.846, 10.505], [8.568, 1.372, 6.344], [2.095, 0.234, 6.703], [10.501, 7.196, 10.835], [0.81, 6.452, 5.264], [4.93, 11.058, 11.459], [9.887, 7.897, 5.192], [2.383, 10.964, 9.872], [8.984, 7.953, 9.073], [4.821, 9.489, 7.393], [5.979, 10.0, 1.319], [1.18, 8.108, 10.001], [7.495, 5.285, 6.018], [10.621, 11.187, 10.442], [11.076, 6.923, 6.918], [4.161, 1.1, 7.34], [1.921, 4.559, 6.061], [1.329, 2.23, 11.776], [7.938, 9.132, 5.503], [7.691, 4.702, 2.081], [4.958, 7.887, 9.121], [4.61, 9.202, 3.084], [5.591, 8.47, 5.289], [5.288, 6.132, 5.785], [11.027, 10.608, 8.142], [7.012, 7.657, 10.204], [2.979, 3.986, 2.832], [0.43, 8.679, 7.862], [10.466, 0.001, 2.559], [7.56, 0.683, 1.385], [3.589, 2.655, 8.967], [4.705, 4.652, 11.526], [5.382, 0.87, 3.671], [8.886, 9.846, 7.589], [1.38, 0.838, 4.568], [4.205, 6.09, 7.887], [3.464, 8.397, 10.856], [7.535, 5.445, 9.699], [10.989, 3.631, 10.172], [3.967, 4.288, 4.927], [11.611, 9.5, 4.694], [3.272, 8.019, 1.316], [2.267, 5.928, 1.714], [11.489, 9.1, 2.418], [9.397, 4.408, 11.706], [9.502, 6.982, 1.536], [3.149, 1.007, 2.992], [8.964, 5.904, 7.769], [6.913, 2.747, 10.99], [9.183, 5.787, 4.349], [11.196, 11.806, 4.767], [0.588, 10.066, 11.088], [2.551, 10.06, 7.463], [10.716, 2.153, 6.572], [1.619, 8.642, 5.667], [0.513, 3.769, 3.031], [5.422, 4.764, 9.236], [9.908, 3.767, 8.151], [2.28, 4.492, 11.785], [4.868, 1.931, 1.005], [0.829, 5.135, 10.1], [7.993, 11.915, 8.149], [0.249, 6.194, 2.896], [8.913, 10.067, 0.871], [0.152, 0.729, 7.936], [2.354, 4.667, 8.327], [9.81, 2.599, 2.167], [7.004, 3.057, 6.697], [11.702, 1.424, 10.176], [6.909, 8.015, 0.529], [5.74, 11.438, 8.416], [5.162, 2.319, 5.514], [0.54, 2.915, 5.227], [1.444, 9.542, 1.237], [6.005, 2.58, 8.827], [5.947, 5.962, 1.152], [10.033, 3.502, 4.428], [3.051, 1.144, 10.718]]}}, "run_times": ["melt and quenches on learned NEPs in LAMMPS, and an anneal on PET-MAD-S 1.6, 6 runs (107 to 108 atoms): 4,095 to 4,247 s each on 4 vCPUs (AMD EPYC).", "r²SCAN+rVV10 relaxation in VASP, 6 runs (107 to 108 atoms): 422 to 1,215 s each on 16 vCPUs (AMD EPYC).", "r²SCAN response to a field in VASP, 3 runs (107 to 108 atoms): 2,079 to 2,727 s each on 16 vCPUs (AMD EPYC).", "r²SCAN+rVV10 force constants in VASP, 3 runs (107 to 108 atoms): 641 to 907 s each on 16 vCPUs (AMD EPYC).", "r²SCAN+rVV10 elastic constants in VASP, 6 runs (107 to 108 atoms): 747 to 1,265 s each on 16 vCPUs (AMD EPYC, Intel Xeon).", "HSE06 levels in VASP, 4 runs (107 to 108 atoms): 103 to 135 s each on 16 vCPUs (AMD EPYC).", "r²SCAN optical spectrum in VASP, 4 runs (107 to 108 atoms): 619 to 720 s each on 16 vCPUs (AMD EPYC).", "r²SCAN response to a field in VASP, with no result: 84 s on 16 vCPUs (AMD EPYC)."]}